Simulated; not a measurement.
{"formula": "Gd2Au5Al10Si2", "space_group": "I4/mmm", "property": "Bader charges", "method": {"name": "r²SCAN, with Bader's analysis of the density", "program": "our DFT code", "known_error": "In our tests on over 100 crystals, our DFT code's and VASP's mean charges of an element differed by 0.01 e in the median, and by about 0.3 e at most, in perchlorates, where our DFT code's match a calculation with all the electrons."}, "notes": ["Sites are numbered by element in the order of the structure's list, and are given only where an element's atoms differ by 0.05 e or more.", "A Bader charge is not an oxidation state: in a salt it's usually smaller, and in an alloy it also counts how the atoms share the space.", "Our own script averages the atoms' charges, and gives any maximum of the density on a bond between two like atoms of a non-metal or metalloid to those atoms.", "Electrons between the atoms, as in an electride, count as an atom's unless the density has a maximum there.", "The values leave out spin–orbit coupling.", "The remaining notes are on the crystal's structure and ground state.", "r²SCAN can choose the wrong magnetic order in a metal."], "caution": "The crystal's structure or ground state is in some doubt; see the notes after the results.", "values": {"mean_charges_e": {"Gd": 1.57, "Au": -3.45, "Al": 1.79, "Si": -1.91}, "charges_of_unlike_sites_e": {"Au1": -3.64, "Au2": -3.93, "Au3": -2.88, "Al1": 1.95, "Al2": 1.83, "Al3": 1.68}, "mean_basin_volumes_Å3": {"Gd": 18.5, "Au": 36.1, "Al": 8.0, "Si": 26.9}}, "structure": {"cell": {"a": 4.251, "c": 38.877}, "sites": [["Gd", "4e", 0, 0, 0.1104], ["Au", "2a", 0, 0, 0], ["Au", "4e", 0, 0, 0.2116], ["Au", "4e", 0, 0, 0.4249], ["Al", "4d", 0, 0.5, 0.25], ["Al", "8g", 0, 0.5, 0.0384], ["Al", "8g", 0, 0.5, 0.1746], ["Si", "4e", 0, 0, 0.3633]], "relaxed_in": "r²SCAN", "starting_structure": "a calculated one from the Open Quantum Materials Database"}, "ground_state": {"method": "r²SCAN", "program": "our DFT code", "energy_above_hull_meV_per_atom": 17, "magnetic_order": "antiferromagnetic", "kind_of_order_is_decided_in_this_method": false}, "notes_on_the_results": {"notes": ["The remaining notes are on the crystal's structure and ground state.", "The magnetic order is undecided, since the lowest states are too close to rank with confidence."]}, "run_times": {"this_property": ["Our DFT code, r²SCAN single point with Bader charges (38 atoms, 128 k-points, spin-polarised): 1.9 min on 16 vCPUs (AMD EPYC)."]}}